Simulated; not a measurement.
{"formula": "FeB2O4", "space_group": "P-1", "property": "surface energy and band edges", "of": {"face": "(0 1 1)", "termination": "B, with 2 O at 0.40 Å beneath it as cut"}, "method": {"name": "r²SCAN+U (U = 2.5 eV on Fe) on a slab", "program": "dft", "known_error": "Magnets with a gap are untested, and on ten faces of other crystals ionisation energies were on average 0.8 eV too low in r²SCAN and 0.4 eV off in HSE06, and up to 1.7 and 1.1 too low. No slab in those tests had a U."}, "notes": ["The slab was started in the crystal's magnetic order, and no other was tried at the face.", "The band edges are the crystal's own, and leave out the face's states in the gap.", "The moments are sizes, for each element's outermost atoms, however deep those lie. Each is within a sphere whose radius is about 0.4 of its atom's shortest bond, so a change in that bond at the face changes the value by that alone.", "The cut breaks 15.9 B–O (1.52 to 1.53 Å) bonds per nm², for the two new faces together.", "The slab is bare and stoichiometric. A learned potential (PET-OMat) chose its cut and starting positions, from which r²SCAN+U relaxed it, with its middle held. A reconstruction may have been missed.", "The remaining notes are on the crystal's structure and ground state.", "In our tests on oxides, the gap in r²SCAN with a U missed measured ones by 0.5 eV on average, and was about as often too wide as too narrow.", "r²SCAN+U can choose the wrong magnetic order, or give one to a crystal that really has none.", "With a U, an order of the d orbitals can distort a crystal far more than it really does."], "caution": "Some of these results are doubtful; see the notes after them.", "structure": {"cell": {"a": 4.434, "b": 5.5, "c": 5.569, "alpha": 61.46, "beta": 74.77, "gamma": 74.45}, "sites": [["Fe", "2i", 0.245, 0.3428, 0.1626], ["B", "2i", 0.1225, 0.0789, 0.797], ["B", "2i", 0.379, 0.7047, 0.4184], ["O", "2i", 0.0211, 0.7976, 0.9957], ["O", "2i", 0.038, 0.7773, 0.4403], ["O", "2i", 0.4626, 0.0532, 0.728], ["O", "2i", 0.4785, 0.5084, 0.6975]], "relaxed_in": "r²SCAN+U (U = 2.5 eV on Fe)", "starting_structure": "a calculated one from the Materials Project", "slab": {"atoms": 140, "thickness_A": 22.6, "surface_cell": {"a": 5.66, "b": 8.87, "gamma": 90.1}}}, "values": {"surface_energy_J_per_m2": 0.46, "ionisation_energy_eV": 5.6, "electron_affinity_eV": 2.32, "gap_at_face_eV": 3.17, "empty_surface_states_below_conduction_bottom_eV": 0.12, "tensile_surface_stress_averaged_over_directions_N_per_m": 1.3, "outer_atoms_move_out_from_slab_middle_A": {"B": -0.31}, "moment_within_spheres_of_topmost_atoms_μB": {"Fe": 3.45}, "their_moment_within_spheres_in_the_crystal_μB": {"Fe": 3.48}}, "ground_state": {"method": "r²SCAN+U", "program": "dft", "energy_above_hull_meV_per_atom": 17, "magnetic_order": "antiferromagnetic"}, "notes_on_the_results": {"notes": ["A calculation of the band edges in HSE06 failed.", "In the slab's middle, the orbitals that have a U started from the crystal's own filling. Near its faces they went on from a thinner slab's, which had started from that too. The free atoms were slightly shaken. Some or all of the outer Fe ions ended in another filling than the crystal's. The outer ions' other fillings weren't searched, and one may lie lower.", "The remaining notes are on the crystal's structure and ground state.", "The crystal's relaxation began in space group C2/c with 14 atoms in the primitive cell, and didn't keep that symmetry.", "Against the structure on which the magnetic orders were first compared, the lowest one's relaxation strains the crystal by up to 1.3% and shifts atoms by up to 0.05 Å."]}, "run_times": {"this_property": ["The learned potential PET-OMat, first guess at the structure, which DFT may not use (28 atoms): 11 s on 4 vCPUs (Intel Xeon).", "The learned potential PET-OMat, screening and relaxations of candidate slabs, 4 runs: from 2.1 min (at most 96 atoms, 1 face) to 6.9 min (at most 200 atoms, 6 faces) on 16 vCPUs, summing to 15 min.", "r²SCAN+U relaxation in a fixed cell, 9 runs (spin-polarised): from 51 s (28 atoms, 60 k-points, 5 steps) to 7.8 min (140 atoms, 9 k-points, cell with vacuum, 7 steps) on 16 vCPUs (AMD EPYC), summing to 38 min.", "r²SCAN+U single point, 12 runs (spin-polarised): from 12 s (28 atoms, 60 k-points) to 4.1 min (140 atoms, 12 k-points, cell with vacuum) on 16 vCPUs (AMD EPYC), summing to 18 min.", "r²SCAN+U single point with band energies, 5 runs (spin-polarised): from 11 s (28 atoms, 36 k-points, bands at 1 k-point) to 7.4 min (140 atoms, 12 k-points, bands at 20 k-points, cell with vacuum) on 16 vCPUs (AMD EPYC), summing to 22 min.", "HSE06 single point with band energies (28 atoms, 36 k-points, bands at 4 k-points, spin-polarised): 75 s on 16 vCPUs (AMD EPYC).", "HSE06 single point, unfinished (84 atoms, 6 k-points, spin-polarised, cell with vacuum): 20 h on 16 vCPUs (AMD EPYC).", "HSE06 single point, with its SCF unconverged, 2 runs (84 atoms, 4 k-points, spin-polarised, cell with vacuum): 17 to 18 min each on 16 vCPUs (AMD EPYC).", "HSE06 single point, 2 runs (84 atoms, 4 k-points, spin-polarised, cell with vacuum): 1.7 to 5.2 h each on 16 vCPUs (AMD EPYC).", "Together these used 464 vCPU-hours.", "These runs were for 3 cuts of its faces together."]}}